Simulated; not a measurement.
{"formula": "KRhGeO4", "space_group": "Imma", "property": "band gap", "method": {"name": "HSE06, without phonons or spin–orbit coupling, but for the values that name the coupling", "program": "dft", "known_error": "In our tests on 13 compounds of Ru, Rh or Os without moments, to which it gave under 2.3 eV, HSE06's gap was always wider than the measured one, by 0.35 eV on average."}, "notes": ["If this gap lies between the filled and the empty d levels of Rh, excitations within that shell can absorb light far below it.", "HSE06's band edges were sought on its k-mesh, at points where the ground state's bands lie at or near their edges, and where its own levels pointed to a narrower gap. So a place that symmetry doesn't fix is usually taken from those bands, and is only rough.", "Coordinates of k are in the reciprocal axes of the conventional cell."], "values": {"band_gap_eV": 3.15, "gap_type": "indirect", "valence_top_at": "near k = (0.5, 0.25, 0.25)", "conduction_bottom_at": "zone-boundary point k = (0.5, 0, 0.5)", "least_direct_gap_eV": 3.23, "least_direct_gap_at": "zone-boundary point k = (0.5, 0, 0.5)", "band_gap_with_spin_orbit_eV": 3.15}, "structure": {"cell": {"a": 5.902, "b": 6.831, "c": 8.542}, "sites": [["K", "4e", 0, 0.25, 0.6643], ["Rh", "4a", 0, 0, 0], ["Ge", "4c", 0.25, 0.25, 0.25], ["O", "8h", 0, 0.0681, 0.2391], ["O", "8i", 0.2106, 0.25, 0.0289]], "relaxed_in": "r²SCAN", "starting_structure": "a guess, made by putting other elements into a known structure and scaling its cell"}, "ground_state": {"method": "r²SCAN", "program": "dft", "energy_above_hull_meV_per_atom": 171, "band_gap_eV": 1.65, "magnetic_order": "none"}, "notes_on_the_results": {"notes": ["At their nearest, the two edges' k-points lie 0.29 Å⁻¹ apart.", "Spin–orbit coupling doesn't change the gap in r²SCAN on this structure, and so is taken not to change HSE06's."]}, "run_times": {"this_property": ["HSE06 single point with band energies (14 atoms, 4×4×4 k-mesh, bands at 1 k-point): 13 s on 16 vCPUs (AMD EPYC).", "r²SCAN+SOC single point with band energies (14 atoms, 4×4×4 k-mesh, with a search for the band edges over many further k-points): 10 s on 16 vCPUs (Intel Xeon).", "Together these used 6.1 vCPU-minutes.", "Of these, the runs added for a study of the band edges with spin–orbit coupling (methods run: r²SCAN+SOC) used 2.7 vCPU-minutes.", "A calculation may also rest on runs that weren't added for it."]}}